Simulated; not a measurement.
{"material": "amorphous B₀.₈Sc₀.₂O₁.₅ on GaAs", "family": "amorphous insulators on silicon, germanium and other cubic channels", "design": {"channel": "GaAs", "host": "B", "guest": "Sc", "share": 0.2, "nitrogen": 0}, "what": "one periodic stack of amorphous B₀.₈Sc₀.₂O₁.₅ and GaAs(001), with two interfaces", "formula": "Ga48Sc13As40B51O108", "method": "A stack is periodic, with two abrupt interfaces on GaAs(001), and has no native oxide, interlayer, hydrogen or fixed charge. Both of the channel's faces end in Ga. The insulator has just enough extra anions to take the electrons of the faces' cut bonds. The insulator was melted and quenched between the faces by the learned potential PET-MAD, with every mass set to 25 u, under restraints that keep the channel whole, its back bonds free of anions, the anions apart and the film unpolarised. Then r²SCAN relaxed it for up to about eight steps at one k-point, with the channel's inner planes held, and lined up the two sides by the potentials at their atoms. The insulator's edges are medians over 6 cells of the glass alone, which PET-MAD quenched and r²SCAN relaxed. They are from PBE0 with 1/ε∞ of exact exchange, in one snapshot of PET-MAD's zero-point and 300 K vibrations. The channel's edges are HSE06's at r²SCAN's lattice, with the valence edge raised as spin–orbit coupling raises r²SCAN's. The code is our DFT code, but for the channel's lattice and spin–orbit shift and the glass's ε∞, which are VASP's.", "check_against_measurements": {"summary": "This method failed its check, against internal photoemission from one group on 12 channels and photoemission from seven groups on silicon. Between channels, a change in the insulator's conduction edge over the channel's valence edge was 0.68 eV off (root mean square), where 0.5 was allowed and predicting no change gives 0.70. A change of insulator was 0.69 eV off for electrons, against 0.64, and 0.87 for holes, against 0.92. Without silica, both were about twice as far off as predicting no change. Against internal photoemission, the conduction edges of insulators other than silica lay 0.5 eV too low on silicon, on average, and 0.5 eV too high on germanium. Barriers for holes were 0.7 eV too high on average, and Al₂O₃'s and HfO₂'s on silicon 0.9 to 2.3 eV too high. Nine of the alloy channels weren't compared, SiGe among them. The channel's gap, which the barrier for electrons subtracts, is unchecked, as are the density, the permittivity and the bonds.", "properties": {}}, "caveats": ["The potential feels no long-range field, and it sets where the ions near the interface end up, and so the interface's dipole. Melting eight pairs again in r²SCAN moved their mean barriers by up to 0.7 eV, and the standard errors leave that out.", "A stack has a gap if r²SCAN gives it over 0.3 eV at its one k-point. The others are averaged in, and the mean is unsound if they are the majority.", "By our own rule, a cell is partly crystallised if its cations' strongest Bragg peak is over half a perfect crystal's. Glassy ones have 0.15 to 0.4 of it, and some lie between.", "The hybrid's gaps of these glasses can miss those of real films by about 2 eV either way. Silica's is 9.9 eV against a measured 8.9 (Afanas'ev and Stesmans, 2000)."], "this_stack": {"electron_barrier_ev": 4.079, "hole_barrier_ev": 3.474, "r2scan_gap_at_one_k_point_ev": 1.364}, "mean_of_all_stacks": {"electron_barrier_ev": 3.597, "hole_barrier_ev": 3.955, "percent_with_a_gap": 90.0}, "partly_crystallised": false, "strongest_bragg_peak_of_the_cations": 0.125, "mean_atom_of_the_channel_faces": {"bonds_to_insulator_anions": 2.0, "bonds_to_insulator_cations": 0.0, "bonds_along_the_face": 0.0, "share_with_under_four_bonds": 0.125}, "largest_force_left_ev_angstrom": 0.065, "quench_ps": 14.1, "structure_from_learned_potential": {"lattice_angstrom": [[11.336, 0.0, 0.0], [0.0, 11.336, 0.0], [0.0, 0.0, 35.363]], "sites_fractional": [["Ga", 0.9851, 0.9735, 0.3984], ["Ga", 0.2691, 0.2817, 0.4042], ["Ga", 0.0365, 0.5532, 0.4103], ["Ga", 0.2887, 0.7063, 0.4159], ["Ga", 0.4716, 0.971, 0.4021], ["Ga", 0.7462, 0.2571, 0.3953], ["Ga", 0.4663, 0.5263, 0.4049], ["Ga", 0.7641, 0.7591, 0.3892], ["As", 0.1232, 0.3891, 0.3665], ["As", 0.3754, 0.1307, 0.3643], ["As", 0.1333, 0.8666, 0.3634], ["As", 0.368, 0.6338, 0.356], ["As", 0.6183, 0.396, 0.3644], ["As", 0.8757, 0.1249, 0.3609], ["As", 0.6186, 0.8802, 0.3586], ["As", 0.8944, 0.6258, 0.3589], ["Ga", 0.0048, 0.2553, 0.3226], ["Ga", 0.2452, 0.0023, 0.3233], ["Ga", 0.009, 0.7589, 0.3201], ["Ga", 0.2445, 0.4971, 0.3206], ["Ga", 0.5026, 0.2534, 0.3228], ["Ga", 0.7498, 0.0047, 0.3195], ["Ga", 0.502, 0.7523, 0.3185], ["Ga", 0.7545, 0.5039, 0.3218], ["As", 0.125, 0.125, 0.2805], ["As", 0.375, 0.375, 0.2805], ["As", 0.125, 0.625, 0.2805], ["As", 0.375, 0.875, 0.2805], ["As", 0.625, 0.125, 0.2805], ["As", 0.875, 0.375, 0.2805], ["As", 0.625, 0.625, 0.2805], ["As", 0.875, 0.875, 0.2805], ["Ga", 0.0, 0.0, 0.2404], ["Ga", 0.25, 0.25, 0.2404], ["Ga", 0.0, 0.5, 0.2404], ["Ga", 0.25, 0.75, 0.2404], ["Ga", 0.5, 0.0, 0.2404], ["Ga", 0.75, 0.25, 0.2404], ["Ga", 0.5, 0.5, 0.2404], ["Ga", 0.75, 0.75, 0.2404], ["As", 0.125, 0.375, 0.2004], ["As", 0.375, 0.125, 0.2004], ["As", 0.125, 0.875, 0.2004], ["As", 0.375, 0.625, 0.2004], ["As", 0.625, 0.375, 0.2004], ["As", 0.875, 0.125, 0.2004], ["As", 0.625, 0.875, 0.2004], ["As", 0.875, 0.625, 0.2004], ["Ga", 0.0, 0.25, 0.1603], ["Ga", 0.25, 0.0, 0.1603], ["Ga", 0.0, 0.75, 0.1603], ["Ga", 0.25, 0.5, 0.1603], ["Ga", 0.5, 0.25, 0.1603], ["Ga", 0.75, 0.0, 0.1603], ["Ga", 0.5, 0.75, 0.1603], ["Ga", 0.75, 0.5, 0.1603], ["As", 0.125, 0.125, 0.1202], ["As", 0.375, 0.375, 0.1202], ["As", 0.125, 0.625, 0.1202], ["As", 0.375, 0.875, 0.1202], ["As", 0.625, 0.125, 0.1202], ["As", 0.875, 0.375, 0.1202], ["As", 0.625, 0.625, 0.1202], ["As", 0.875, 0.875, 0.1202], ["Ga", 0.0047, 0.9931, 0.0815], ["Ga", 0.255, 0.2475, 0.081], ["Ga", 0.0016, 0.499, 0.0825], ["Ga", 0.255, 0.7467, 0.0771], ["Ga", 0.5036, 0.9929, 0.0801], ["Ga", 0.7492, 0.252, 0.0819], ["Ga", 0.4936, 0.503, 0.0791], ["Ga", 0.7526, 0.7505, 0.0812], ["As", 0.1269, 0.3753, 0.0437], ["As", 0.3875, 0.1246, 0.0394], ["As", 0.1217, 0.87, 0.0364], ["As", 0.3749, 0.6195, 0.0324], ["As", 0.6244, 0.3759, 0.0432], ["As", 0.8791, 0.1236, 0.0454], ["As", 0.6292, 0.8687, 0.0391], ["As", 0.8778, 0.6214, 0.0448], ["Ga", 0.0072, 0.2416, 0.007], ["Ga", 0.2173, 0.0421, 0.0101], ["Ga", 0.9951, 0.7264, 0.9998], ["Ga", 0.2609, 0.4604, 0.9975], ["Ga", 0.5281, 0.2434, 0.0006], ["Ga", 0.7446, 0.0174, 0.0063], ["Ga", 0.5448, 0.7126, 0.9978], ["Ga", 0.7444, 0.5082, 0.0059], ["B", 0.43, 0.7486, 0.6369], ["O", 0.113, 0.4411, 0.7436], ["O", 0.2063, 0.2455, 0.4501], ["Sc", 0.181, 0.0211, 0.602], ["O", 0.0328, 0.2458, 0.8786], ["B", 0.5378, 0.8989, 0.9369], ["B", 0.7128, 0.637, 0.7938], ["B", 0.132, 0.6391, 0.8444], ["B", 0.9781, 0.3414, 0.5299], ["O", 0.4629, 0.2327, 0.4548], ["B", 0.0383, 0.5274, 0.7274], ["O", 0.7889, 0.0392, 0.7247], ["O", 0.8166, 0.9984, 0.9583], ["O", 0.7656, 0.32, 0.9298], ["B", 0.756, 0.0583, 0.6262], ["B", 0.1465, 0.3334, 0.7242], ["B", 0.5459, 0.2962, 0.6735], ["O", 0.5278, 0.7201, 0.5516], ["O", 0.8875, 0.939, 0.483], ["O", 0.3459, 0.8789, 0.8337], ["O", 0.5066, 0.2459, 0.9456], ["O", 0.4141, 0.6308, 0.4432], ["O", 0.9499, 0.2467, 0.9543], ["O", 0.9581, 0.1505, 0.716], ["B", 0.5185, 0.7533, 0.7832], ["B", 0.3919, 0.5975, 0.7509], ["B", 0.3204, 0.6066, 0.6817], ["O", 0.52, 0.002, 0.5991], ["O", 0.9576, 0.9936, 0.7621], ["Sc", 0.8511, 0.3013, 0.8771], ["O", 0.0004, 0.4192, 0.5012], ["B", 0.4515, 0.3122, 0.6087], ["B", 0.1196, 0.2692, 0.5835], ["Sc", 0.2144, 0.4176, 0.7929], ["B", 0.2896, 0.4053, 0.5815], ["O", 0.9268, 0.5229, 0.4471], ["O", 0.7649, 0.3746, 0.8367], ["O", 0.8759, 0.8065, 0.977], ["B", 0.0115, 0.7498, 0.7413], ["O", 0.4731, 0.34, 0.6447], ["O", 0.8994, 0.7791, 0.7294], ["O", 0.0823, 0.8512, 0.6078], ["O", 0.8617, 0.8639, 0.42], ["O", 0.1753, 0.1076, 0.8523], ["O", 0.6309, 0.4611, 0.5296], ["O", 0.3779, 0.3985, 0.4263], ["O", 0.4004, 0.0485, 0.7981], ["O", 0.378, 0.3554, 0.9806], ["O", 0.5713, 0.9921, 0.9212], ["B", 0.874, 0.888, 0.9494], ["O", 0.2331, 0.3046, 0.5922], ["B", 0.2365, 0.9956, 0.5147], ["O", 0.1523, 0.6997, 0.5672], ["B", 0.8519, 0.3273, 0.9563], ["B", 0.0027, 0.4017, 0.6716], ["B", 0.6003, 0.3458, 0.7386], ["Sc", 0.0122, 0.1686, 0.6608], ["Sc", 0.1405, 0.2447, 0.931], ["O", 0.2675, 0.9064, 0.4883], ["O", 0.7781, 0.6434, 0.7619], ["Sc", 0.7854, 0.2216, 0.6955], ["B", 0.082, 0.5315, 0.9509], ["O", 0.971, 0.4946, 0.6985], ["B", 0.44, 0.3971, 0.7837], ["O", 0.5205, 0.8301, 0.4818], ["B", 0.4337, 0.0878, 0.6083], ["O", 0.4098, 0.4017, 0.5853], ["O", 0.9298, 0.8914, 0.9161], ["Sc", 0.2646, 0.1494, 0.7875], ["O", 0.6059, 0.6865, 0.7994], ["Sc", 0.7942, 0.9041, 0.6869], ["O", 0.1383, 0.1584, 0.9851], ["O", 0.518, 0.8311, 0.6405], ["B", 0.111, 0.2135, 0.8492], ["O", 0.0808, 0.9987, 0.6521], ["B", 0.8045, 0.4863, 0.84], ["O", 0.2396, 0.5414, 0.6619], ["B", 0.7031, 0.5279, 0.5073], ["O", 0.1633, 0.0184, 0.7732], ["B", 0.8531, 0.1788, 0.5155], ["B", 0.2354, 0.616, 0.5599], ["O", 0.0804, 0.1732, 0.6034], ["O", 0.5618, 0.2652, 0.5236], ["O", 0.7952, 0.1344, 0.8899], ["O", 0.1011, 0.6612, 0.6317], ["O", 0.8542, 0.3987, 0.9866], ["O", 0.1571, 0.5358, 0.8281], ["O", 0.5455, 0.0202, 0.5119], ["B", 0.5718, 0.9259, 0.6253], ["O", 0.6773, 0.6747, 0.4239], ["O", 0.3826, 0.7148, 0.6031], ["O", 0.307, 0.2651, 0.9226], ["O", 0.1577, 0.4361, 0.955], ["O", 0.1868, 0.9096, 0.8759], ["B", 0.4251, 0.7015, 0.5667], ["O", 0.2194, 0.27, 0.7459], ["O", 0.5531, 0.3832, 0.7729], ["O", 0.2278, 0.9727, 0.5513], ["B", 0.9541, 0.0377, 0.4738], ["O", 0.2257, 0.5038, 0.5723], ["O", 0.8717, 0.284, 0.5335], ["Sc", 0.6117, 0.1614, 0.4737], ["O", 0.1184, 0.0656, 0.9149], ["Sc", 0.4745, 0.6766, 0.4968], ["Sc", 0.661, 0.1523, 0.9293], ["B", 0.2913, 0.9395, 0.452], ["B", 0.2411, 0.8442, 0.847], ["O", 0.8946, 0.49, 0.8692], ["O", 0.2733, 0.0515, 0.44], ["O", 0.6321, 0.2187, 0.6672], ["B", 0.9169, 0.4849, 0.4828], ["O", 0.334, 0.0634, 0.6255], ["O", 0.0448, 0.6449, 0.8725], ["O", 0.4717, 0.1976, 0.5945], ["O", 0.5553, 0.0044, 0.4463], ["B", 0.9798, 0.5574, 0.8873], ["O", 0.6455, 0.604, 0.9805], ["B", 0.073, 0.953, 0.7617], ["O", 0.3347, 0.5704, 0.7183], ["B", 0.7871, 0.7278, 0.7339], ["B", 0.5547, 0.3789, 0.5142], ["O", 0.5212, 0.3453, 0.7085], ["O", 0.9947, 0.5208, 0.9242], ["Sc", 0.9338, 0.0629, 0.9149], ["O", 0.654, 0.1386, 0.9861], ["B", 0.7076, 0.688, 0.4599], ["O", 0.7134, 0.3153, 0.7355], ["B", 0.539, 0.9457, 0.4817], ["O", 0.929, 0.8495, 0.6561], ["O", 0.7381, 0.1052, 0.5929], ["O", 0.7038, 0.7749, 0.7125], ["O", 0.1353, 0.275, 0.8185], ["O", 0.8193, 0.513, 0.505], ["Sc", 0.6149, 0.1201, 0.5551], ["O", 0.3824, 0.509, 0.7787], ["O", 0.0248, 0.04, 0.4433], ["O", 0.503, 0.8079, 0.9545], ["O", 0.146, 0.6522, 0.4298], ["B", 0.1329, 0.5493, 0.6431], ["O", 0.3679, 0.3204, 0.8017], ["O", 0.4393, 0.7035, 0.7584], ["B", 0.4158, 0.9356, 0.8066], ["O", 0.0485, 0.6351, 0.7442], ["O", 0.8406, 0.0823, 0.6523], ["O", 0.9505, 0.1311, 0.4979], ["O", 0.7671, 0.5868, 0.8251], ["O", 0.7456, 0.1275, 0.515], ["O", 0.7326, 0.2398, 0.4441], ["O", 0.1036, 0.3167, 0.689], ["O", 0.0585, 0.4573, 0.6393], ["O", 0.3881, 0.6995, 0.6694], ["O", 0.6475, 0.6156, 0.4862], ["O", 0.5082, 0.8681, 0.793], ["O", 0.9112, 0.3187, 0.6633], ["O", 0.2158, 0.1089, 0.5015], ["B", 0.9036, 0.0614, 0.7352], ["B", 0.164, 0.0245, 0.881], ["B", 0.0241, 0.8967, 0.6414], ["O", 0.194, 0.7395, 0.8362], ["B", 0.2277, 0.1385, 0.4641], ["B", 0.1094, 0.7328, 0.6017], ["O", 0.0944, 0.6225, 0.9756], ["O", 0.0898, 0.8344, 0.7519], ["O", 0.4775, 0.4208, 0.486], ["O", 0.3456, 0.8668, 0.4255], ["B", 0.847, 0.8561, 0.459], ["O", 0.0659, 0.3268, 0.5553], ["B", 0.3931, 0.2928, 0.9467], ["O", 0.3377, 0.6528, 0.5411], ["O", 0.6822, 0.9566, 0.6391], ["O", 0.7864, 0.7649, 0.4751], ["B", 0.4377, 0.3459, 0.457]]}, "structure_after_r2scan": {"lattice_angstrom": [[11.336, 0.0, 0.0], [0.0, 11.336, 0.0], [0.0, 0.0, 35.363]], "sites_fractional": [["Ga", 0.982, 0.9668, 0.3967], ["Ga", 0.2734, 0.2698, 0.4011], ["Ga", 0.0405, 0.5346, 0.4081], ["Ga", 0.2915, 0.6904, 0.4162], ["Ga", 0.462, 0.9579, 0.4046], ["Ga", 0.7461, 0.244, 0.3955], ["Ga", 0.4748, 0.5138, 0.4029], ["Ga", 0.76, 0.7516, 0.3866], ["As", 0.1281, 0.3811, 0.3643], ["As", 0.377, 0.1191, 0.3636], ["As", 0.1331, 0.8616, 0.3634], ["As", 0.3726, 0.6268, 0.3557], ["As", 0.6236, 0.3889, 0.3647], ["As", 0.8775, 0.121, 0.3596], ["As", 0.6152, 0.8785, 0.359], ["As", 0.8959, 0.6196, 0.3585], ["Ga", 0.0047, 0.2535, 0.3218], ["Ga", 0.2429, 0.9975, 0.3229], ["Ga", 0.0078, 0.7564, 0.3201], ["Ga", 0.2453, 0.4967, 0.32], ["Ga", 0.5022, 0.2495, 0.3232], ["Ga", 0.7476, 0.0022, 0.3196], ["Ga", 0.5009, 0.7509, 0.3185], ["Ga", 0.7549, 0.5023, 0.3217], ["As", 0.125, 0.125, 0.2805], ["As", 0.375, 0.375, 0.2805], ["As", 0.125, 0.625, 0.2805], ["As", 0.375, 0.875, 0.2805], ["As", 0.625, 0.125, 0.2805], ["As", 0.875, 0.375, 0.2805], ["As", 0.625, 0.625, 0.2805], ["As", 0.875, 0.875, 0.2805], ["Ga", 0.0, 0.0, 0.2404], ["Ga", 0.25, 0.25, 0.2404], ["Ga", 0.0, 0.5, 0.2404], ["Ga", 0.25, 0.75, 0.2404], ["Ga", 0.5, 0.0, 0.2404], ["Ga", 0.75, 0.25, 0.2404], ["Ga", 0.5, 0.5, 0.2404], ["Ga", 0.75, 0.75, 0.2404], ["As", 0.125, 0.375, 0.2004], ["As", 0.375, 0.125, 0.2004], ["As", 0.125, 0.875, 0.2004], ["As", 0.375, 0.625, 0.2004], ["As", 0.625, 0.375, 0.2004], ["As", 0.875, 0.125, 0.2004], ["As", 0.625, 0.875, 0.2004], ["As", 0.875, 0.625, 0.2004], ["Ga", 0.0, 0.25, 0.1603], ["Ga", 0.25, 0.0, 0.1603], ["Ga", 0.0, 0.75, 0.1603], ["Ga", 0.25, 0.5, 0.1603], ["Ga", 0.5, 0.25, 0.1603], ["Ga", 0.75, 0.0, 0.1603], ["Ga", 0.5, 0.75, 0.1603], ["Ga", 0.75, 0.5, 0.1603], ["As", 0.125, 0.125, 0.1202], ["As", 0.375, 0.375, 0.1202], ["As", 0.125, 0.625, 0.1202], ["As", 0.375, 0.875, 0.1202], ["As", 0.625, 0.125, 0.1202], ["As", 0.875, 0.375, 0.1202], ["As", 0.625, 0.625, 0.1202], ["As", 0.875, 0.875, 0.1202], ["Ga", 0.0039, 0.9936, 0.0812], ["Ga", 0.2529, 0.249, 0.0808], ["Ga", 0.9994, 0.5012, 0.0822], ["Ga", 0.2535, 0.7474, 0.0767], ["Ga", 0.5028, 0.9938, 0.0795], ["Ga", 0.7476, 0.2532, 0.0819], ["Ga", 0.4921, 0.5036, 0.0788], ["Ga", 0.751, 0.7523, 0.0807], ["As", 0.1229, 0.3755, 0.0433], ["As", 0.3855, 0.1267, 0.0387], ["As", 0.1181, 0.8695, 0.0352], ["As", 0.3719, 0.6187, 0.0319], ["As", 0.6234, 0.3769, 0.0424], ["As", 0.8761, 0.1236, 0.0454], ["As", 0.6273, 0.8691, 0.0376], ["As", 0.876, 0.6237, 0.0437], ["Ga", 0.0015, 0.2422, 0.007], ["Ga", 0.2147, 0.0423, 0.0094], ["Ga", 0.9928, 0.7256, 0.9974], ["Ga", 0.2541, 0.4607, 0.9966], ["Ga", 0.5272, 0.2433, 0.9999], ["Ga", 0.7449, 0.0179, 0.005], ["Ga", 0.5409, 0.7108, 0.9969], ["Ga", 0.7416, 0.5108, 0.0048], ["B", 0.4294, 0.7079, 0.637], ["O", 0.0835, 0.4149, 0.7462], ["O", 0.2067, 0.2355, 0.4463], ["Sc", 0.1629, 0.0054, 0.6031], ["O", 0.0168, 0.2338, 0.8805], ["B", 0.5316, 0.8965, 0.9376], ["B", 0.6834, 0.6279, 0.7945], ["B", 0.1353, 0.6351, 0.845], ["B", 0.9799, 0.3199, 0.5319], ["O", 0.4668, 0.2128, 0.4507], ["B", 0.0079, 0.5014, 0.7308], ["O", 0.7641, 0.0096, 0.7258], ["O", 0.8222, 0.9925, 0.9586], ["O", 0.7596, 0.3252, 0.9296], ["B", 0.7429, 0.0288, 0.6276], ["B", 0.1192, 0.31, 0.7261], ["B", 0.5229, 0.264, 0.6759], ["O", 0.5588, 0.638, 0.5495], ["O", 0.88, 0.9265, 0.4803], ["O", 0.3295, 0.899, 0.8323], ["O", 0.4988, 0.2452, 0.9451], ["O", 0.4176, 0.6119, 0.4419], ["O", 0.9414, 0.2445, 0.9544], ["O", 0.9363, 0.1183, 0.7191], ["B", 0.4865, 0.7214, 0.7766], ["B", 0.3708, 0.5515, 0.744], ["B", 0.2844, 0.587, 0.6781], ["O", 0.5098, 0.9772, 0.5998], ["O", 0.9235, 0.9661, 0.7669], ["Sc", 0.84, 0.3037, 0.8771], ["O", 0.0054, 0.3867, 0.5005], ["B", 0.4384, 0.2852, 0.6102], ["B", 0.109, 0.2587, 0.5893], ["Sc", 0.1878, 0.3988, 0.7952], ["B", 0.2815, 0.3897, 0.5867], ["O", 0.9375, 0.4834, 0.4439], ["O", 0.7512, 0.3796, 0.8375], ["O", 0.8772, 0.7909, 0.969], ["B", 0.9788, 0.7221, 0.7473], ["O", 0.4514, 0.3093, 0.6469], ["O", 0.8708, 0.7522, 0.7322], ["O", 0.0858, 0.8277, 0.6133], ["O", 0.8582, 0.8555, 0.417], ["O", 0.1623, 0.1007, 0.8532], ["O", 0.6547, 0.4213, 0.5219], ["O", 0.3872, 0.3814, 0.4221], ["O", 0.3768, 0.0297, 0.7832], ["O", 0.3725, 0.3595, 0.9793], ["O", 0.5676, 0.9903, 0.9227], ["B", 0.872, 0.8828, 0.9452], ["O", 0.2195, 0.2961, 0.6007], ["B", 0.2118, 0.9912, 0.5136], ["O", 0.1912, 0.6989, 0.5744], ["B", 0.8461, 0.3281, 0.9563], ["B", 0.9721, 0.3782, 0.6741], ["B", 0.574, 0.3062, 0.7418], ["Sc", 0.9916, 0.1459, 0.6641], ["Sc", 0.1341, 0.2419, 0.9324], ["O", 0.243, 0.8984, 0.4883], ["O", 0.7398, 0.6158, 0.7608], ["Sc", 0.7603, 0.1889, 0.6983], ["B", 0.0765, 0.528, 0.9493], ["O", 0.9433, 0.4727, 0.7009], ["B", 0.4095, 0.3577, 0.7846], ["O", 0.5063, 0.8022, 0.4886], ["B", 0.4235, 0.0631, 0.6081], ["O", 0.4013, 0.3754, 0.5863], ["O", 0.9158, 0.8957, 0.9101], ["Sc", 0.2346, 0.1255, 0.7877], ["O", 0.5792, 0.6854, 0.7989], ["Sc", 0.7816, 0.8755, 0.6875], ["O", 0.1347, 0.1601, 0.9852], ["O", 0.4986, 0.8067, 0.6401], ["B", 0.0905, 0.2018, 0.8504], ["O", 0.0654, 0.981, 0.6539], ["B", 0.7884, 0.4919, 0.8411], ["O", 0.1884, 0.5475, 0.659], ["B", 0.7183, 0.5034, 0.5027], ["O", 0.1274, 0.9919, 0.7804], ["B", 0.8488, 0.1625, 0.5168], ["B", 0.2543, 0.6009, 0.5652], ["O", 0.0659, 0.1614, 0.6076], ["O", 0.5504, 0.2418, 0.5222], ["O", 0.7835, 0.1386, 0.89], ["O", 0.0454, 0.623, 0.617], ["O", 0.8525, 0.4012, 0.9861], ["O", 0.1578, 0.5298, 0.8291], ["O", 0.5406, 0.9965, 0.5145], ["B", 0.5577, 0.8994, 0.6262], ["O", 0.6736, 0.6615, 0.4203], ["O", 0.4298, 0.6397, 0.6054], ["O", 0.2994, 0.2618, 0.9225], ["O", 0.1495, 0.431, 0.954], ["O", 0.1795, 0.9023, 0.8775], ["B", 0.4597, 0.6335, 0.5679], ["O", 0.1928, 0.2434, 0.7462], ["O", 0.5226, 0.3332, 0.7764], ["O", 0.1891, 0.9719, 0.5499], ["B", 0.9473, 0.0258, 0.4722], ["O", 0.2242, 0.4915, 0.5771], ["O", 0.8732, 0.2638, 0.5362], ["Sc", 0.6058, 0.132, 0.4743], ["O", 0.1123, 0.0597, 0.9165], ["Sc", 0.4803, 0.6378, 0.4963], ["Sc", 0.6501, 0.1551, 0.9284], ["B", 0.2797, 0.9269, 0.4529], ["B", 0.237, 0.843, 0.848], ["O", 0.8844, 0.4978, 0.8674], ["O", 0.2738, 0.0393, 0.4395], ["O", 0.6087, 0.186, 0.669], ["B", 0.9288, 0.4566, 0.4809], ["O", 0.3202, 0.0403, 0.6229], ["O", 0.0405, 0.646, 0.8699], ["O", 0.4628, 0.1734, 0.5948], ["O", 0.546, 0.9719, 0.4496], ["B", 0.9736, 0.5601, 0.8854], ["O", 0.6424, 0.6046, 0.9786], ["B", 0.0381, 0.9247, 0.7693], ["O", 0.3041, 0.5346, 0.7125], ["B", 0.7577, 0.6984, 0.7328], ["B", 0.5623, 0.3529, 0.5101], ["O", 0.4974, 0.3113, 0.711], ["O", 0.9921, 0.5187, 0.9214], ["Sc", 0.9248, 0.066, 0.9139], ["O", 0.6544, 0.1396, 0.9846], ["B", 0.7103, 0.6673, 0.4561], ["O", 0.6879, 0.279, 0.7389], ["B", 0.5286, 0.9168, 0.486], ["O", 0.9246, 0.8219, 0.6596], ["O", 0.7294, 0.0781, 0.5943], ["O", 0.6828, 0.743, 0.7079], ["O", 0.0984, 0.2611, 0.8183], ["O", 0.8359, 0.5029, 0.5019], ["Sc", 0.6088, 0.1013, 0.5563], ["O", 0.3545, 0.4644, 0.7719], ["O", 0.0201, 0.0305, 0.4421], ["O", 0.4939, 0.8041, 0.9534], ["O", 0.1475, 0.6358, 0.4274], ["B", 0.0846, 0.5307, 0.6388], ["O", 0.334, 0.2931, 0.8058], ["O", 0.4366, 0.6472, 0.7504], ["B", 0.3839, 0.9207, 0.7973], ["O", 0.0154, 0.607, 0.7492], ["O", 0.825, 0.0528, 0.6544], ["O", 0.9429, 0.1177, 0.4967], ["O", 0.7408, 0.5901, 0.8267], ["O", 0.7403, 0.1126, 0.5164], ["O", 0.7262, 0.2022, 0.4422], ["O", 0.0777, 0.2966, 0.6904], ["O", 0.0192, 0.4315, 0.6403], ["O", 0.3587, 0.6759, 0.6663], ["O", 0.6568, 0.5872, 0.4813], ["O", 0.4437, 0.8313, 0.78], ["O", 0.8823, 0.2912, 0.6677], ["O", 0.2069, 0.1047, 0.4992], ["B", 0.8769, 0.0328, 0.7385], ["B", 0.1556, 0.0176, 0.8828], ["B", 0.0179, 0.8733, 0.6451], ["O", 0.2065, 0.731, 0.8381], ["B", 0.2255, 0.1301, 0.4619], ["B", 0.1055, 0.7128, 0.6016], ["O", 0.0915, 0.62, 0.9733], ["O", 0.0547, 0.8051, 0.7607], ["O", 0.4877, 0.4011, 0.4818], ["O", 0.3373, 0.8512, 0.4276], ["B", 0.8438, 0.843, 0.4559], ["O", 0.0651, 0.3137, 0.5585], ["B", 0.3852, 0.2925, 0.9467], ["O", 0.3564, 0.6171, 0.5436], ["O", 0.6698, 0.9263, 0.6393], ["O", 0.788, 0.7465, 0.4708], ["B", 0.4451, 0.3271, 0.4528]]}, "definitions": "The barrier for holes is the channel's valence edge less the insulator's, and that for electrons is the insulator's conduction edge less the channel's. By our own rule, the glass's valence edge passes over one filled level for every 20 anions, which in oxides usually puts it 0.2 to 0.7 eV under the highest, and with nitrogen can put it further. Its conduction edge passes over up to as many empty levels that are spread over fewer than ten atoms.", "run_times": ["r²SCAN and HSE06 on the channel's crystal in our DFT code (8 atoms): 46 s on 16 vCPUs (Intel Xeon).", "melt, quench and vibrations of the glass with PET-MAD, 6 runs (125 atoms): 2,431 to 2,560 s each on 4 vCPUs (AMD EPYC).", "r²SCAN relaxation of the glass in our DFT code, 6 runs (125 atoms): 290 to 943 s each on 16 vCPUs (AMD EPYC).", "levels of the glass in our DFT code, once with HSE06 and twice with dielectric-dependent PBE0, 6 runs (125 atoms): 259 to 428 s each on 16 vCPUs (AMD EPYC, Intel Xeon).", "melt and quench of the insulator on the channel with PET-MAD, 10 runs (260 atoms): 1,146 to 5,089 s each on 16 vCPUs (AMD EPYC).", "r²SCAN relaxation of the stack in our DFT code, 10 runs (260 atoms): 197 to 626 s each on 16 vCPUs (AMD EPYC, Intel Xeon)."]}